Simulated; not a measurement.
{"formula": "Li3AlN2", "space_group": "Ia-3", "property": "point defect", "of": {"defect": "O on N's site", "site": ["N", "8a", 0, 0, 0]}, "method": {"name": "r²SCAN supercell at one k-point, searched from several starting structures in PBEsol, relaxed in VASP, given its energies by single points in our DFT code, corrected for its size, and set against HSE06's band edges", "program": "VASP 6.6.1 for the supercells' structures, with our DFT code for their energies, our DFT code for the band edges and the permittivity, and pydefect 0.10.1 for the correction", "known_error": "Twenty donors' levels were 0.15 eV from measured ones on average, but the seven deeper than 0.1 eV were 0.4 off and the worst 1.4; formation energies were 0.5 eV off for Schottky and Frenkel pairs, nearly all in halides, and a like calculation of neutral oxygen vacancies was 0.8 eV off. All those tests but the oxygen vacancies' had VASP's energies for the supercells, and not our DFT code's. The cells weren't relaxed again in our DFT code, which would usually change the energies only slightly."}, "notes": ["Charges from +1 to −1 were calculated, in a supercell of 96 atoms whose images lie 9.4 Å apart. There, at one mean-value k-point, away from Γ, VASP relaxed twelve defect structures with PBEsol, and then, with r²SCAN, the best at each charge that the defect held. A relaxation stops, often at its first step in the second functional, once it is predicted to gain under 4 meV more in the first or 8 meV in the second, and that gain is counted. One that runs out of steps may have up to 50 meV left. The size correction (after Kumagai and Oba) uses a static permittivity of 9.0. Of two sites it is on the one that is lowest at a charge of +1, by 0.02 eV in PBEsol. Its other charges were started only there, and on another site its levels may differ.", "Aligned by the mean electrostatic potential, HSE06's valence-band top lies 0.64 eV below r²SCAN's, and its conduction-band bottom 0.07 eV below r²SCAN's, whose gap is 3.57 eV with the supercell's settings. Unless it is said below, a deep level stays put while those edges move, so its depth changes by that edge's shift.", "The remaining notes are on the crystal's structure and ground state.", "The gap in r²SCAN is typically 20 to 30% too narrow, by our tests."], "caution": "Some of these results are doubtful; see the notes after them.", "values": {"host_band_gap_eV": 4.15, "stable_charges": [1, 0], "further_charges_may_be_stable": true, "transition_levels": [{"charges": "+1/0", "above_valence_band_eV": 4.08, "below_conduction_band_eV": 0.07, "kind": "shallow donor"}], "formation_energy_with_fermi_level_at_valence_band_top_eV": {"+1": -1.85, "0": 2.23}, "formation_energy_with_fermi_level_in_mid_gap_eV": 0.23, "growth_for_these_energies": {"favours_the_defect": "most", "chemical_potentials_from_elements_at_0_K_eV": {"O": -5.95, "N": -2.71}, "in_equilibrium_with": ["elemental Li", "solid AlN from the Materials Project", "solid Li₂O from the Materials Project"]}}, "structure": {"cell": {"a": 9.425}, "sites": [["Li", "48e", 0.1112, 0.1515, 0.3757], ["Al", "16c", 0.1154, 0.1154, 0.1154], ["N", "8a", 0, 0, 0], ["N", "24d", 0.217, 0, 0.25]], "relaxed_in": "r²SCAN", "starting_structure": "a measured one from the Crystallography Open Database"}, "ground_state": {"method": "r²SCAN", "program": "our DFT code", "energy_above_hull_meV_per_atom": 0, "magnetic_order": "none"}, "notes_on_the_results": {"notes": ["The formation energies and levels are from single points in our DFT code with r²SCAN, at the same k-point, on the structures that VASP relaxed: the perfect cell's and the defect's at charges of +1 and −1. The elements' energies are our DFT code's too, as the chemical potentials are. The structures, the spins, the orbitals that decide which states count and the band masses are VASP's. So are r²SCAN's own gap and band edges above.", "The level (+1/0) is shallow: no deeper state of its electron was found by a search that began in PBEsol, and a hydrogen-like model with a calculated band mass of 0.43 free-electron masses binds it by roughly 0.072 eV.", "At a charge of +1, it has 2 Al at 1.93 Å and 6 Li at 2.18 Å, where N had 2 Al at 1.88 Å and 6 Li at 2.12 Å.", "At a charge of −1 the extra electrons spread widely from each of the search's usual starting structures that settled in PBEsol, whose conduction band lies too low. So four distorted starting structures were relaxed again at a k-point where that band lies 1.35 eV higher. The lowest structure that kept those electrons localised was relaxed in r²SCAN at the usual k-point, but gave no such state there. A DX centre isn't ruled out.", "With the Fermi level at the valence-band top, the formation energy is 7.41 eV at a charge of −1. By these runs that charge is never stable, and in a larger cell the defect may not keep it.", "N₂ and O₂ are taken as no richer than at 1000 K and 1 bar, and all else is at 0 K. With the Fermi level less than 1.85 eV above the valence-band top its energy is below zero, so it would form until it had pushed the Fermi level back.", "Only the nearest neighbours are listed, so longer bonds may be left out. HSE06 often makes so wide a gap too narrow, by a few tenths of an eV or, in the widest, by over 2 eV, so levels may lie further from one edge or both than is given, and one just inside the true gap may be missed. The edges' error also passes into the formation energies of charged states, and of those with a shallow or localised carrier."]}, "run_times": {"this_property": ["Our DFT code, r²SCAN single point (48 atoms, 3×3×3 k-mesh): 11 s on 4 vCPUs (Intel Xeon Platinum 8488C).", "Our DFT code, HSE06 single point with band energies (48 atoms, 3×3×3 k-mesh, bands at 2 k-points): 88 s on 16 vCPUs (Intel Xeon).", "Our DFT code, r²SCAN single point with band energies (48 atoms, 4×4×4 k-mesh, bands at 4 k-points): 7 s on 16 vCPUs (Intel Xeon).", "Our DFT code, r²SCAN DFPT Γ-point phonons, permittivity and Born charges with their ground state (48 atoms, 3×3×3 k-mesh, further k-points of its own for the field's response): 2.5 min on 4 vCPUs (Intel Xeon 6975P-C).", "pydefect, finite-size charge corrections, 12 runs: 1 to 2 s each on 4 vCPUs (AMD EPYC), summing to 23 s.", "Our DFT code, r²SCAN single point, 3 runs (96 atoms, 1 k-point): from 18 s to 30 s (charged cell) on 4 vCPUs (Intel Xeon), summing to 75 s.", "Its runs, timed or not, include those on the perfect crystal, and any on an element, but not those behind its hull of competing phases."]}}